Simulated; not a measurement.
{"formula": "Tl3Cu3Ta2S8", "space_group": "C2", "property": "point defect", "of": {"defect": "Eu on Cu's site", "site": ["Cu", "4c", 0.1263, 0.2452, 0.6808]}, "method": {"name": "r²SCAN+rVV10 supercell at one k-point, searched from several starting structures in PBEsol, corrected for its size, and set against HSE06's band edges", "program": "VASP 6.6.1, with our DFT code for the band edges and the permittivity, and pydefect 0.10.1 for the correction", "known_error": "Levels of a 4f shell weren't checked against measurement, but in r²SCAN Eu's lay 1.1 and 2.9 eV nearer the valence band, in two crystals, than an empirical model of spectra puts them; formation energies were 0.5 eV off for Schottky and Frenkel pairs, nearly all in halides, and a like calculation of neutral oxygen vacancies was 0.8 eV off."}, "notes": ["Charges from +2 to −2 were calculated, in a supercell of 64 atoms whose images lie 11.7 Å apart. There, at one mean-value k-point, away from Γ, VASP relaxed 20 defect structures with PBEsol, and then, with r²SCAN+rVV10, the best at each charge that the defect held. A relaxation stops, often at its first step in the second functional, once it is predicted to gain under 4 meV more in the first or 8 meV in the second, and that gain is counted. One that runs out of steps may have up to 50 meV left. The size correction (after Kumagai and Oba) uses a static permittivity of 13.4 to 18.8 by axis. Of two sites it is on the one that is lowest at a charge of +2, by 0.35 eV in PBEsol. Its other charges were started only there, and on another site its levels may differ.", "Where Eu has a partly filled d or f shell, its levels are less sure, since r²SCAN misplaces such a shell. Spin–orbit coupling is left out, though it is strong in the f shell of Eu.", "The remaining notes are on the crystal's structure and ground state.", "r²SCAN+rVV10 puts Cu's and Ag's filled d levels too high, so such a compound's gap is typically 0.6 to 1.1 eV too narrow, and can close.", "With spin–orbit coupling a gap in r²SCAN+rVV10 is usually too narrow, so it needn't be nearer the real one than the gap without."], "caution": "Some of these results are doubtful; see the notes after them.", "structure": {"cell": {"a": 19.234, "b": 5.514, "c": 7.237, "beta": 96.31}, "sites": [["Tl", "2a", 0, 0, 0], ["Tl", "4c", 0.1785, 0.5091, 0.2071], ["Cu", "2b", 0, 0.747, 0.5], ["Cu", "4c", 0.1263, 0.2452, 0.6808], ["Ta", "4c", 0.1317, 0.7449, 0.6911], ["S", "4c", 0.0383, 0.5094, 0.7564], ["S", "4c", 0.0945, 0.9798, 0.436], ["S", "4c", 0.1663, 1.0016, 0.9319], ["S", "4c", 0.2191, 0.4918, 0.6293]], "relaxed_in": "r²SCAN+rVV10", "starting_structure": "a calculated one from the Materials Project"}, "values": {"host_band_gap_eV": 2.62, "stable_charges": [1, 0], "transition_levels": [{"charges": "+1/0", "above_valence_band_eV": 2.31, "below_conduction_band_eV": 0.31}], "formation_energy_with_fermi_level_at_valence_band_top_eV": {"+1": 0.54, "0": 2.85, "-1": 5.63}, "formation_energy_with_fermi_level_in_mid_gap_eV": 1.85, "growth_for_these_energies": {"favours_the_defect": "most", "chemical_potentials_from_elements_at_0_K_eV": {"Eu": -4.24, "Cu": 0.0}, "in_equilibrium_with": ["elemental Cu", "solid Tl₃TaS₄ from the Materials Project", "solid Eu₂CuS₃ (structure by analogy)", "solid Tl₂Ta₃S₆ (structure by analogy)"]}, "unpaired_electrons": {"+1": 7, "0": 8}, "capture_of_a_carrier": {"charge_before": 0, "captures": "hole", "zero_phonon_line_eV": 2.31, "relaxation_energy_eV": 0.24, "mean_phonon_energy_meV": 23, "huang_rhys_factor": null, "classical_barrier_to_nonradiative_capture_eV": 4.39, "emission_peak_if_radiative_eV": 2.06, "emission_width_at_300_K_eV": 0.27}}, "ground_state": {"method": "r²SCAN+rVV10", "program": "our DFT code", "energy_above_hull_meV_per_atom": 0, "magnetic_order": "none"}, "notes_on_the_results": {"notes": ["Aligned by the mean electrostatic potential, HSE06's valence-band top lies 0.49 eV below r²SCAN+rVV10's, and its conduction-band bottom 0.17 eV above r²SCAN+rVV10's, whose gap is 1.96 eV with the supercell's settings. These values leave out spin–orbit coupling, which narrows the ground state's gap by 0.22 eV. Unless it is said below, a deep level stays put while those edges move, so its depth changes by that edge's shift.", "No negative state was found to be stable in the gap (though the crossing (0/−1) lies only 0.17 eV inside the conduction band).", "At a charge of +1, with seven unpaired electrons and 97% of the atoms' spin on one Eu, it has 6 S at 2.74 to 3.17 Å and 2 Cu at 3.20 to 3.23 Å, where Cu had 4 S at 2.31 to 2.34 Å and 2 Ta at 2.76 Å (of which 2 Ta are now 3.41 Å away), and lies 1.7 Å off the site, and 2 S atoms have moved 0.7 to 0.8 Å away from the defect's site. At a charge of 0, with eight unpaired electrons and 91% of the atoms' spin on one Eu, it has 6 S at 2.75 to 3.08 Å and 2 Cu at 3.26 Å, where Cu had 4 S at 2.31 to 2.34 Å and 2 Ta at 2.76 Å (of which 2 Ta are now 3.38 Å away), and lies 1.6 Å off the site, and 2 S atoms have moved 0.7 to 0.8 Å away from the defect's site.", "At a charge of 0 the defect can capture a hole from the valence-band top, which frees 2.31 eV. The atoms then move, by 6.0 amu^½ Å in mass-weighted distance, and give 0.24 eV to phonons, so the emission peaks at 2.06 eV. Of that relaxation, 0.14 eV is the correction for the cell's size, mostly for the ions' polarisation beyond it. The motion and its forces are only those within the cell. By the forces that set off that motion, the phonons' mean energy is 23 meV, and so the Huang–Rhys factor is 11. That makes the band 0.18 eV wide at half its height in the cold, and 0.27 eV at 300 K. The two states' parabolas cross 4.4 eV up, which is the classical barrier to capture without light. Any error in HSE06's gap passes into these energies. Stiff modes rule the phonons' mean energy, and far softer ones the atoms' motion, so that Huang–Rhys factor can't be trusted. This isn't the light of a transition within Eu's own d or f shells, which wasn't calculated. In our tests in GaN, this method's emission peaks were 0.15 to 0.9 eV too low.", "These further numbers aren't settled. A state at a charge of +2 isn't counted, since a carrier is too loosely held for this method to be trusted on its energy. If it is counted, then by r²SCAN+rVV10's own states, at +2, +1, 0, −1 and −2, (+2/+1) lies 0.03 eV above the valence-band top. A carrier in a wide orbital is counted from its band edge there, and moves with it from r²SCAN to HSE06. The energy of so spread a hole depends on the cell. At its one k-point, the perfect crystal's highest filled level lies 0.06 eV below the valence-band top.", "At a charge of −1, where it isn't stable, the last carriers may be the band's own, which only so small a cell holds near the defect. Each charge's spin was set by Hund's rule. Only the nearest neighbours are listed, so longer bonds may be left out. In such a compound of Tl, HSE06's gap may be too wide as well as too narrow, and the levels' depths err with it. The edges' error also passes into the formation energies of charged states, and of those with a shallow or localised carrier."]}, "run_times": {"this_property": ["Our DFT code, r²SCAN single point (16 atoms, 30 k-points): 19 s on 4 vCPUs (AMD EPYC).", "Our DFT code, r²SCAN single point (16 atoms, 135 k-points): 12 s on 16 vCPUs (AMD EPYC).", "Our DFT code, r²SCAN single point with band energies, 2 runs (16 atoms, 30 k-points): 11 s (bands at 27 k-points) and 27 s (bands at 79 k-points) on 16 vCPUs (AMD EPYC).", "Our DFT code, HSE06 single point with band energies (16 atoms, 30 k-points, bands at 2 k-points): 3.1 min on 16 vCPUs (Intel Xeon).", "Our DFT code, r²SCAN single point with band energies (16 atoms, 48 k-points, bands at 4 k-points): 36 s on 4 vCPUs (Intel Xeon).", "Our DFT code, r²SCAN DFPT Γ-point phonons, permittivity and Born charges with their ground state (16 atoms, 48 k-points, further k-points of its own for the field's response): 2.4 min on 16 vCPUs (Intel Xeon).", "Our DFT code, r²SCAN DFPT Γ-point phonons with their ground state (16 atoms, 162 k-points): 4.1 min on 16 vCPUs (Intel Xeon).", "pydefect, finite-size charge corrections, 21 runs: 1 to 4 s each on 4 vCPUs, summing to 53 s.", "Its runs, timed or not, include those on the perfect crystal, and any on an element, but not those behind its hull of competing phases."]}}